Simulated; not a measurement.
{"formula": "TeO3", "space_group": "R-3c", "property": "point defect", "of": {"defect": "F on O's site"}, "method": {"name": "DD-RSH-CAM supercell at one k-point, with the atoms held where r²SCAN left them after a search in PBEsol, and corrected for its size", "program": "VASP 6.6.1, with our DFT code for the band gap and the permittivities, and pydefect 0.10.1 for the correction", "known_error": "Seventeen donors' levels were 0.19 eV from measured ones on average, but the six deeper than 0.1 eV were 0.4 off and the worst 1.7."}, "notes": ["Charges from +1 to −1 were calculated, in a supercell of 64 atoms whose images lie 9.9 Å apart. There, at one mean-value k-point, away from Γ, VASP relaxed seven defect structures with PBEsol, and then, with r²SCAN, the best at each charge that the defect held. A relaxation stops, often at its first step in the second functional, once it is predicted to gain under 4 meV more in the first or 8 meV in the second, and that gain is counted. One that runs out of steps may have up to 50 meV left. The size correction (after Kumagai and Oba) uses a static permittivity of 11.6 to 14.7 by axis.", "A DX centre isn't ruled out, since the search has missed that deep state of charge −1 in other such donors. Only the nearest neighbours are listed, so longer bonds may be left out.", "The remaining notes are on the crystal's structure and ground state.", "The gap in r²SCAN is typically 20 to 30% too narrow, by our tests."], "caution": "Some of these results are doubtful; see the notes after them.", "structure": {"cell": {"a": 4.945, "c": 13.079}, "sites": [["Te", "6b", 0, 0, 0], ["O", "18e", 0.3644, 0, 0.25]], "relaxed_in": "r²SCAN", "starting_structure": "a measured one from the Crystallography Open Database"}, "values": {"host_band_gap_eV": 4.06, "stable_charges": [1, 0], "transition_levels": [{"charges": "+1/0", "above_valence_band_eV": 4.02, "below_conduction_band_eV": 0.04, "kind": "shallow donor"}]}, "ground_state": {"method": "r²SCAN", "program": "our DFT code", "energy_above_hull_meV_per_atom": 0, "magnetic_order": "none"}, "notes_on_the_results": {"notes": ["VASP then ran DD-RSH-CAM on two of the defect's structures and on the perfect cell, with the atoms held. Those are the states that were stable in r²SCAN or might become so, and the hybrid hasn't tested any other charge. The valence-band top is the perfect cell's highest level, moved by r²SCAN's step from its k-point to the true top, and the gap of 4.1 eV is DD-RSH-CAM's by our DFT code. These values leave out spin–orbit coupling, which hardly changes the ground state's gap. DD-RSH-CAM's share of exact exchange falls from 100% at short range to 22% at long range, which is the inverse of the crystal's electronic permittivity, and is half way between at 0.3 Å.", "As the Fermi level rises through the gap, the defect's charge goes from +1 to 0. (+1/0) is shallow: no deeper state of its electron was found, and a hydrogen-like model with a calculated band mass of 0.53 free-electron masses binds it by roughly 0.045 eV. No negative state was found to be stable in the gap.", "Counting from the valence-band top, the study from r²SCAN's energies, in HSE06's gap of 2.9 eV, has (+1/0) shallow, about 0.045 eV from the conduction-band bottom by a hydrogen-like model.", "At a charge of +1, it has 2 Te at 2.05 Å, where O had 2 Te at 1.92 Å.", "In DD-RSH-CAM some of the charge is in a band at a charge of 0, so that state is left out.", "These further numbers aren't settled. A state at a charge of 0 isn't counted, since some of the charge is in a band. If it is counted, then by DD-RSH-CAM's own states, at +1 and 0, (+1/0) lies 0.07 eV below the conduction-band bottom. The energy of so spread an electron depends on the cell. At its one k-point, the perfect crystal's lowest empty level lies 0.59 eV above the conduction-band bottom, and the electron gains up to 0.44 eV by exchange with itself.", "A shallow level's depth isn't the hybrid's own, since the model takes its mass and permittivity from the study in r²SCAN. In our tests on nine oxides of Zn, Cd or main-group metals, DD-RSH-CAM's gap was always wider than the measured one, by 0.7 eV on average. So this gap may be too wide, and levels may lie nearer one edge or both than is given."]}, "run_times": {"this_property": ["Our DFT code, r²SCAN DFPT permittivity and Born charges with their ground state (8 atoms, 196 k-points, 196-point k-mesh for the density and further k-points of its own for the field's response): 12 s on 16 vCPUs (AMD EPYC).", "Our DFT code, RPA@r²SCAN dielectric matrix at one q-point with its ground state (8 atoms, 9 k-points, 829 empty bands, 150 eV screening cutoff): 11 s on 4 vCPUs (AMD EPYC).", "Our DFT code, DD-RSH-CAM single point (8 atoms, 100 k-points): 12 s on 16 vCPUs (AMD EPYC).", "Our DFT code, DD-RSH-CAM's screened stand-in single point with band energies (8 atoms, 100 k-points, bands at 2 k-points): 20 s on 16 vCPUs (AMD EPYC).", "Our DFT code, r²SCAN single point (8 atoms, 100 k-points): 5 s on 4 vCPUs (AMD EPYC).", "Our DFT code, HSE06 single point with band energies (8 atoms, 100 k-points, bands at 2 k-points): 22 s on 16 vCPUs (AMD EPYC).", "Our DFT code, r²SCAN single point with band energies (8 atoms, 6×6×6 k-mesh, bands at 4 k-points): 5 s on 4 vCPUs (AMD EPYC).", "Our DFT code, r²SCAN DFPT Γ-point phonons, permittivity and Born charges with their ground state (8 atoms, 196 k-points, 196-point k-mesh for the density and further k-points of its own for the field's response): 22 s on 16 vCPUs (AMD EPYC).", "pydefect, finite-size charge corrections, 7 runs: 2 to 3 s each on 4 vCPUs (AMD EPYC), summing to 17 s.", "Its runs, timed or not, include those on the perfect crystal, and the semilocal search for the defect's structures."]}}